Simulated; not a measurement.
{"formula": "CaAg2CoF6", "space_group": "P2_1/c", "property": "magnetic ordering temperature, exchange couplings and magnons", "method": {"name": "r²SCAN+U (U = 2.3 eV on Co) fit to collinear orders' energies, with a classical Monte Carlo", "program": "The DFT code and UppASD 6.0.2", "known_error": "On oxides and fluorides with a U it was mostly too low, and came within a quarter of the measured ordering temperature for 7 of 9 in our first test but only 1 of 11 in a second, where it gave 0.1 to 2 times the measured one, and it was far too high for a ferromagnetic iodide."}, "notes": ["These values belong to the calculated collinear order, which may well not be the real one, and another order would have others.", "The couplings are from the energies of collinear orders, with the relaxed crystal held. 17 runs were made, in cells of up to 40 atoms. The k-meshes have 16 to 36 points.", "The model leaves out anisotropy, which can hold a collinear order against a small gain.", "The Curie–Weiss temperature is much rougher than an ordering temperature, and can have the wrong sign where couplings compete.", "A coupling's neighbours are the number of such pairs that an atom of its first site has, on average.", "With the same couplings, quantum spins S would have mean-field and Curie–Weiss temperatures (S + 1)/S times as large as these classical ones.", "With a U the couplings and magnons may still be too strong. Classical spins order too low, which can hide that in the temperature.", "The remaining notes are on the crystal's structure and ground state.", "In our tests on five chlorides and bromides, the gap in r²SCAN with a U was up to 1.5 eV too narrow. We have tested no fluoride, whose gap may be several eV too narrow.", "r²SCAN+U can choose the wrong magnetic order, or give one to a crystal that really has none."], "caution": "Some of these results are doubtful; see the notes after them.", "structure": {"cell": {"a": 5.751, "b": 5.867, "c": 9.953, "beta": 124.86}, "sites": [["Ag", "4e", 0.2677, 0.0496, 0.751], ["Ca", "2a", 0, 0, 0], ["Co", "2d", 0.5, 0, 0.5], ["F", "4e", 0.1528, 0.0417, 0.263], ["F", "4e", 0.2765, 0.6956, 0.0585], ["F", "4e", 0.3673, 0.2187, 0.0594]], "relaxed_in": "r²SCAN+U (U = 2.3 eV on Co)", "starting_structure": "a calculated one from the Alexandria database"}, "values": {"curie_temperature_K": null, "mean_field_temperature_K": null, "curie_weiss_temperature_K": -0.04, "model_keeps_the_order": false, "magnon_bandwidth_meV": null, "mean_spins_with_what_they_induce_μB": {"Co": 3.0}, "chief_couplings": [{"pair": "Co–Co", "distance_Å": 5.75, "neighbours": 2, "J_meV": 0.0}, {"pair": "Co–Co", "distance_Å": 5.78, "neighbours": 4, "J_meV": 0.01}, {"pair": "Co–Co", "distance_Å": 5.81, "neighbours": 4, "J_meV": 0.01}, {"pair": "Co–Co", "distance_Å": 5.87, "neighbours": 2, "J_meV": 0.01}, {"pair": "Co–Co", "distance_Å": 8.17, "neighbours": 2, "J_meV": -0.01}, {"pair": "Co–Co", "distance_Å": 8.22, "neighbours": 2, "J_meV": -0.03}]}, "ground_state": {"method": "r²SCAN+U", "program": "dft", "energy_above_hull_meV_per_atom": 36, "magnetic_order": "ferromagnetic", "kind_of_order_is_decided_in_this_method": false}, "notes_on_the_results": {"notes": ["They are fitted to E = −Σ J e·e over pairs of unit vectors, so a positive J favours parallel spins. There are 6 couplings, out to 8.2 Å, which take in those of longer bonds. The fit has no separate term for one bond within that reach, at 8.22 Å, so its coupling is either missing or taken in by others. The fit misses the energies by 0.00 meV per spin, where those energies span 0.12 meV per spin. One of the orders lies 0.06 meV per spin below the calculated order.", "All of one atom's couplings add up to: Co −0.01 meV.", "Cooled in UppASD, the model ends in another collinear order, 0.06 meV per spin below this order. In that state the Co–Co pairs at 5.78 Å that are parallel in this order have a mean cosine of −1.00, and the Co–Co pairs at 8.22 Å that are parallel in this order have a mean cosine of −1.00.", "In a classical Monte Carlo (UppASD) the cooled state orders at 0.26 K, against 0.39 K in mean field. Since that state isn't the collinear order that was calculated, neither of its temperatures is given as a value.", "The remaining notes are on the crystal's structure and ground state.", "The magnetic order is undecided, since the lowest states are too close to rank with confidence."]}, "run_times": {"this_property": ["r²SCAN+U single point, 16 runs (spin-polarised): from 11 s (20 atoms, 36 k-points) to 37 s (40 atoms, 18 k-points) on 16 vCPUs (AMD EPYC), summing to 5.8 min.", "r²SCAN+U single point (20 atoms, 36 k-points, spin-polarised): 22 s on 4 vCPUs (AMD EPYC).", "UppASD, classical Heisenberg Monte Carlo temperature scan with the model's ground state (2 spins and 16 couplings per cell, supercells of some thousands of spins): 31 s on 16 vCPUs (AMD EPYC).", "Together these used 1.7 vCPU-hours."]}}